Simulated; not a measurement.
{"formula": "Ag2In2SiSe6", "space_group": "Cc", "property": "band gap", "method": {"name": "HSE06, without phonons or spin–orbit coupling, but for the values that name the coupling", "program": "dft", "known_error": "In our tests on 80 compounds of Cu or Ag, HSE06 missed the measured gap by 0.35 eV on average, and was usually too narrow."}, "structure": {"cell": {"a": 12.702, "b": 7.45, "c": 12.642, "beta": 109.45}, "sites": [["Ag", "4a", 0, 0.0918, 0], ["Ag", "4a", 0.2013, 0.2931, 0.6633], ["In", "4a", 0.0198, 0.4047, 0.3087], ["In", "4a", 0.3376, 0.0598, 0.0079], ["Si", "4a", 0.2723, 0.2356, 0.25], ["Se", "4a", 0.0107, 0.2617, 0.494], ["Se", "4a", 0.1962, 0.0058, 0.8043], ["Se", "4a", 0.1976, 0.2674, 0.0619], ["Se", "4a", 0.2285, 0.4796, 0.335], ["Se", "4a", 0.392, 0.2391, 0.6214], ["Se", "4a", 0.4598, 0.2466, 0.2946]], "relaxed_in": "r²SCAN+rVV10", "starting_structure": "a calculated one from the Materials Project"}, "values": {"band_gap_eV": 1.42, "gap_type": "direct", "valence_top_at": "Γ", "conduction_bottom_at": "Γ", "least_direct_gap_eV": 1.42, "band_gap_with_spin_orbit_eV": 1.41}, "measured": ["Measured: band gap 1.76 eV (100 K, optical absorption edge).", "Measured: band gap 1.68 eV (300 K, optical absorption edge).", "Measured: optical gap 1.72 eV (single crystal, 200 K).", "Measured: optical gap 1.68 eV (single crystal, 300 K)."], "ground_state": {"method": "r²SCAN+rVV10", "program": "dft", "energy_above_hull_meV_per_atom": 0, "band_gap_eV": 0.85, "magnetic_order": "none"}, "notes_on_the_results": {"notes": ["The gap with spin–orbit coupling is HSE06's, less the 0.01 eV that the coupling takes from the gap in r²SCAN on this structure."]}, "run_times": {"this_property": ["HSE06 single point with band energies (22 atoms, 30 k-points, bands at 4 k-points): 93 s on 32 vCPUs (AMD EPYC).", "r²SCAN single point (22 atoms, 18 k-points): 30 s on 4 vCPUs (AMD EPYC).", "r²SCAN single point (22 atoms, 75 k-points): 29 s on 16 vCPUs (AMD EPYC).", "r²SCAN single point with band energies, 2 runs (22 atoms, 48 k-points): 23 s (bands at 5 k-points) and 72 s (bands at 87 k-points) on 16 vCPUs (AMD EPYC).", "r²SCAN+SOC single point with band energies (22 atoms, 30 k-points, with a search for the band edges over many further k-points): 4.3 min on 16 vCPUs (AMD EPYC).", "Together these used 2.6 vCPU-hours.", "Of these, the runs added for a study of the band edges with spin–orbit coupling (methods run: r²SCAN, r²SCAN+SOC) used 1.7 vCPU-hours.", "A calculation may also rest on runs that weren't added for it."]}}